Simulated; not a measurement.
{"what": "the O 1s and Si 2p XPS lines at a defect", "defect": "a dangling bond on O, backed by one Si", "place": "5.8 Å into the amorphous SiO₂ from interface 1, Si(110) under SiO₂", "stack": "SiO₂ on Si(110)", "series": ["XPS lines: the dangling bonds of one stack, in a stack of SiO₂ on Si(110)"], "model": "The clean cell has 231 atoms and is 10.9 × 11.5 Å in the plane. It repeats 19 Å of Si and 12 Å of amorphous SiO₂, with no vacuum. In the plane the Si has r²SCAN's lattice constant (a = 5.444 Å). The film is one small, fully bonded network of about 2.3 g/cm³, which stands in for the glass. The channel's atoms with one, two and three bonds to O number 10, 1 and 0 at interface 1, and 10, 0 and 0 at interface 2. The cell is one of 48 networks that were annealed by switching bonds under a model of springs, with six H atoms on chosen sorts of site. The learned potential PET-MAD relaxed the lowest, and r²SCAN chose among eight for a low energy, a clean gap, a small field in the channel and a usual density. The cell was aged until 47 anneals and pushes with PET-MAD proposed nothing that r²SCAN put 0.01 eV lower. r²SCAN then relaxed its atoms and its period. A real interface has many local structures, and this is only one.", "method": "XPS binding energies by ΔSCF in VASP 6.6.1, with plane waves to 420 eV and PAW potentials, in the screened hybrid HSE06, the meta-GGA r²SCAN and the GGA PBEsol, each self-consistent. A binding energy is the total energy with one core electron taken from one atom, less the ground state's, with the atoms held. The valence electrons relax about the hole. The hole is spherical and has no spin, and the other core electrons are frozen, so there are no multiplets, spin–orbit splittings, satellites or widths. The structures were relaxed beforehand in our DFT code's HSE06. The runs have the one k-point (¼, ¼, ¼). The electron leaves the cell, and the hole's periodic images are removed by this study's own solution of Komsa and Pasquarello's model, with the layers' calculated optical permittivities. That leaves a lone hole at its nearest interface, with the thick layer on each side going on for ever, and with any layer of under 8.5 Å between them as it is. No layer has free carriers. The defect has the lowest form that a search found near its site, from starts that were built by rule or proposed by learned potentials. It's named as it was built, and its bonds show what it became. Only a few of the added and near atoms have a hole. Most near ones were picked for a bond to an added atom or for the largest change of their potential in our DFT code, so they aren't typical. Each charge has the spin that a search for lower electronic states found in our DFT code, and keeps it with the hole. Of the charges that stayed at the defect, those given are up to three that HSE06 has lowest as the Fermi level crosses the gap of Si, with the one at its top, and the neutral one of a bare O vacancy. None under −4 was tried, and those over +4 only for some impurities and added protons. The defect's own images are removed by that model too, with static permittivities, and its cell is lined up with the clean stack at the far atoms. The PAW files are H, O and Si_GW. VASP's warning from BRMIX comes once, as a charged cell's run starts from neutral atoms' densities, and is harmless there. Where mixing didn't settle, a run went on by direct minimisation, and any error from FEXCP is that first try's.", "known_errors": "Against measurements, this study's HSE06 values (r²SCAN's at metals) were off on average by 0.32 eV (28.4%) in 55 shifts of atoms at interfaces or defects (with the right sign in 50 of the 51 of 0.3 eV or more), 0.33 eV (12.1%) in 16 shifts between layers (with the right sign in 16 of the 16 of 0.3 eV or more) and 0.42 eV (42% of a typical shift of 1 eV) in 38 lines counted from another element's or from a metal's Fermi level. Our marks are 25% with nine right signs in ten for each of the first two groups, and 0.5 eV for the third. By those, the first misses. Without GeO₂'s values, whose miss led us to change Ge's PAW file, the first group was 0.29 eV (26.6%) off, and the first misses. 49 more measured values have no calculated one. A measured peak's assignment to a bonding is itself often inferred, and some were measured on another shell, as Ga's and Ge's 3d. Of the shifts in the first two groups, O's 12 were 0.50 eV (32.1%) off; Si's 36 were 0.20 eV (10.8%) off. As a test of the frozen core, HSE06's shifts between gas molecules were set against all-electron ΔSCF in PySCF: O 1s was, on average over 15 shifts, 0.02 eV (1%) off; Si 2p was, on average over 5 shifts, 0.26 eV (12%) too large. In r²SCAN, a cell of twice the area moved six shifts in three clean stacks by up to 0.04 eV (4% of a shift of 1 eV), and a 4 × 4 mesh of k-points by up to 0.01. A shift between two layers includes this model's interface dipole. Its error can only be judged from the band offsets, which have the functional's own error too. In our DFT code's HSE06 its barrier for holes from Si into amorphous SiO₂, as a mean over its interfaces, is 0.91 eV (20%) under the median of 4 laboratories' measurements. Over this study's defects the size checks average 0.02, 0.03 and 0.07 eV at charges 0, ±1 and ±2 (about 9, 3 and 6% of the initial-state changes), though far-reaching forms have none. At ±3 and ±4, where few have one, the correction for the defect's images averages 0.4 eV (25%). No higher charge has one, so those are the least sure. ", "notes": ["With the defect in charge −1, O128 lies 1.3 Å from its own site in the clean stack."], "conventions": "A shift is positive where the binding energy is higher, and counts from a layer's mean line in the clean stack: O 1s from that of the amorphous SiO₂ and Si 2p from that of the Si. A mean line is that of the layer's regular inner atoms, with their mean initial state and the mean screening of up to three of them. A shift's initial-state part is that of the core's Kohn–Sham level in the ground state, and its final-state part is the rest, which comes from how the hole is screened. Each binding energy is calculated as a difference from the same line in a gas, and put on an absolute scale by the measured O 1s at 539.9 eV in H₂O (as given in Huang, J. Chem. Theory Comput., 20, 7990, 2024) and Si 2p at 107.3 eV in SiH₄ (as given in Ozaki, arXiv:1607.05544, 2016). A shift uses no measured value. The valence edge of Si is its bulk's, at the layer's middle in the clean stack, in each functional's own bands, and a crystal's includes spin–orbit coupling. Its distance from this cell's last filled level is our DFT code's, with r²SCAN's for PBEsol. A measurement from the Fermi level is higher by that level's height over the edge. An IAO charge is an atom's charge in our DFT code's intrinsic atomic orbitals, in HSE06, without the hole. Atoms keep their numbers in the clean stack. A depth counts from the plane that divides two layers, which an interface's own atoms can lie on either side of. Both interfaces are Si(110) under SiO₂. Added atoms follow the last. A change is an atom's binding energy with the defect, less its own in the clean stack. Places in Å count from the defect's centre, with z across the layers. A size check is what a cell of twice the area, relaxed again, would add to a line's initial-state part, going by the potential at that atom in our DFT code's HSE06. The values don't include it.", "mean_lines_of_the_clean_stack": [{"line": "Si 2p", "layer": "Si", "inner_atoms": 72, "of_which_a_hole_counts_in_the_mean": 1, "shift_eV": "the zero", "Si 2p binding energy from the valence edge of Si, eV": {"HSE06": 99.14, "r²SCAN": 99.28, "PBEsol": 99.59}, "standard_deviation_of_their_initial_state_shifts_in_PBEsol_eV": 0.04, "slope_of_the_layer's_initial_state_shifts_along_z_in_PBEsol_eV_per_nm": 0.02, "part of the line that is screening by the other layers, in the continuum model, eV": 0.02}, {"line": "Si 2p", "layer": "amorphous SiO₂", "inner_atoms": 17, "of_which_a_hole_counts_in_the_mean": 3, "shift_eV": {"HSE06": 3.9, "r²SCAN": 4.02, "PBEsol": 3.65}, "Si 2p binding energy from the valence edge of Si, eV": {"HSE06": 103.04, "r²SCAN": 103.3, "PBEsol": 103.24}, "standard_deviation_of_their_initial_state_shifts_in_PBEsol_eV": 0.13, "slope_of_the_layer's_initial_state_shifts_along_z_in_PBEsol_eV_per_nm": 0.04, "part of the line that is screening by the other layers, in the continuum model, eV": -0.26}, {"line": "O 1s", "layer": "amorphous SiO₂", "inner_atoms": 34, "of_which_a_hole_counts_in_the_mean": 3, "shift_eV": "the zero", "O 1s binding energy from the valence edge of Si, eV": {"HSE06": 532.06, "r²SCAN": 532.38, "PBEsol": 532.55}, "standard_deviation_of_their_initial_state_shifts_in_PBEsol_eV": 0.11, "slope_of_the_layer's_initial_state_shifts_along_z_in_PBEsol_eV_per_nm": 0.04, "part of the line that is screening by the other layers, in the continuum model, eV": -0.22}], "the_same_atoms_in_the_clean_stack": [{"atom": "O128", "place": "5.7 Å into the amorphous SiO₂ from interface 1", "bonds_angstrom": {"H129": 0.956, "Si140": 1.614}, "bond_angles_degrees": [123], "iao_charge": -0.86, "O 1s shift, eV": {"HSE06": 0.31, "r²SCAN": 0.31, "PBEsol": 0.25}, "parts_of_PBEsol's_shift_eV": {"initial_state": -0.27, "final_state": 0.52}}, {"atom": "Si134", "place": "4.3 Å into the amorphous SiO₂ from interface 2", "bonds_angstrom": {"O181": 1.596, "O187": 1.606, "O178": 1.614, "O225": 1.622}, "iao_charge": 1.84, "Si 2p shift, eV": {"HSE06": 3.93, "r²SCAN": 4.05, "PBEsol": 3.66}, "parts_of_PBEsol's_shift_eV": {"initial_state": 1.38, "final_state": 2.28}}, {"atom": "O181", "place": "3.4 Å into the amorphous SiO₂ from interface 2", "bonds_angstrom": {"Si134": 1.596, "Si148": 1.598}, "bond_angles_degrees": [174], "iao_charge": -0.93, "O 1s shift, eV": {"HSE06": -0.02, "r²SCAN": 0.0, "PBEsol": -0.04}, "parts_of_PBEsol's_shift_eV": {"initial_state": 0.03, "final_state": -0.07}}], "with_the_defect": [{"charge": "−1", "net_spin_moment_mu_B": 0, "Fermi levels at which our DFT code's HSE06 has it lowest of the charges that stayed at the defect, in eV over the valence edge of Si where that layer comes nearest, in a gap of 1.13 eV": [0.0, 1.13], "place": "5.8 Å into the amorphous SiO₂ from interface 2", "new_bonds_angstrom": {"O128–Si134": 1.8}, "atoms_with_a_hole": [{"atom": "O128", "which": "0.0 Å from the defect's centre", "place": "5.8 Å into the amorphous SiO₂ from interface 2", "bonds_angstrom": {"Si140": 1.585, "Si134": 1.802}, "bond_angles_degrees": [132], "iao_charge": -0.94, "O 1s shift, eV": {"HSE06": -2.53, "r²SCAN": -2.51, "PBEsol": -2.38}, "parts_of_PBEsol's_shift_eV": {"initial_state": -2.19, "final_state": -0.19}, "change_eV": {"HSE06": -2.84, "r²SCAN": -2.83, "PBEsol": -2.63}, "parts_of_PBEsol's_change_eV": {"initial_state": -1.93, "final_state": -0.7}, "size_check_eV": 0.03}, {"atom": "Si134", "which": "1.8 Å from the defect's centre", "place": "4.7 Å into the amorphous SiO₂ from interface 2", "bonds_angstrom": {"O225": 1.646, "O178": 1.657, "O187": 1.659, "O128": 1.802, "O181": 1.829}, "iao_charge": 1.79, "Si 2p shift, eV": {"HSE06": 2.85, "r²SCAN": 3.0, "PBEsol": 2.66}, "parts_of_PBEsol's_shift_eV": {"initial_state": 0.5, "final_state": 2.16}, "change_eV": {"HSE06": -1.08, "r²SCAN": -1.05, "PBEsol": -1.0}, "parts_of_PBEsol's_change_eV": {"initial_state": -0.88, "final_state": -0.12}, "size_check_eV": 0.01}, {"atom": "O181", "which": "3.6 Å from the defect's centre", "place": "3.5 Å into the amorphous SiO₂ from interface 2", "bonds_angstrom": {"Si148": 1.565, "Si134": 1.829}, "bond_angles_degrees": [173], "iao_charge": -0.94, "O 1s shift, eV": {"HSE06": -2.6, "r²SCAN": -2.55, "PBEsol": -2.45}, "parts_of_PBEsol's_shift_eV": {"initial_state": -2.03, "final_state": -0.42}, "change_eV": {"HSE06": -2.58, "r²SCAN": -2.55, "PBEsol": -2.41}, "parts_of_PBEsol's_change_eV": {"initial_state": -2.06, "final_state": -0.35}, "size_check_eV": -0.03}], "near_atoms_angstrom": {"O128": [0.0, 0.0, 0.0], "Si140": [1.24, 0.92, -0.34], "Si134": [-0.17, -1.45, 1.06], "O225": [-1.7, -1.69, 0.5], "O187": [0.1, -0.52, 2.41], "O178": [1.08, -2.21, 0.29], "O215": [2.12, 1.12, 1.04], "O160": [2.21, 0.28, -1.49], "O167": [0.99, 2.42, -0.94], "Si131": [2.67, -2.36, 0.23], "Si146": [-0.57, 0.33, 3.55], "O181": [-0.26, -2.87, 2.21], "Si147": [3.15, 0.2, 1.84], "O203": [3.37, -1.22, 1.12], "O199": [-2.14, 0.6, 3.21], "Si150": [3.45, -0.64, -1.86], "O163": [-3.51, -0.07, -1.87]}, "PBEsol's initial-state changes of the near atoms' lines, with no hole, eV": {"O128 1s": -1.93, "Si140 2p": -0.94, "Si134 2p": -0.88, "O225 1s": -1.53, "O187 1s": -1.39, "O178 1s": -1.57, "O215 1s": -0.87, "O160 1s": -0.85, "O167 1s": -0.51, "Si131 2p": -0.96, "Si146 2p": -0.76, "O181 1s": -2.06, "Si147 2p": -0.77, "O203 1s": -0.69, "O199 1s": -0.57, "Si150 2p": -0.7, "O163 1s": -0.59}}], "agreement_of_the_functionals_on_the_changes": {"margin": 0.1, "all methods": {"on_each_atom's_sign": {"agree": 3, "disagree": 0}, "on_each_pair's_order": {"agree": 3, "disagree": 0}}, "r²SCAN against HSE06": {"on_each_atom's_sign": {"agree": 3, "disagree": 0}, "on_each_pair's_order": {"agree": 3, "disagree": 0}, "mean_difference": 0.0233, "mean_absolute_difference_as_percent_of_the_mean_size": 1.1, "mean_absolute_difference_in_changes_between_atoms_as_percent_of_their_mean_size": 1.1}, "PBEsol against HSE06": {"on_each_atom's_sign": {"agree": 3, "disagree": 0}, "on_each_pair's_order": {"agree": 3, "disagree": 0}, "mean_difference": 0.153, "mean_absolute_difference_as_percent_of_the_mean_size": 7.1, "mean_absolute_difference_in_changes_between_atoms_as_percent_of_their_mean_size": 7.4}}, "median minutes for one hole on 32 CPUs, with each functional starting from the last one's orbitals": {"PBEsol": 3.2, "r²SCAN": 4.2, "HSE06": 15.2}, "run_times": ["single points of the ground state in VASP, in PBEsol, then r²SCAN, then HSE06, 2 runs (230 to 231 atoms): 1,434 to 1,585 s each on 32 vCPUs (AMD EPYC).", "single points with a core hole in VASP, in PBEsol, then r²SCAN, then HSE06, 13 runs (230 to 231 atoms): 803 to 1,596 s each on 32 vCPUs (AMD EPYC, Intel Xeon)."]}